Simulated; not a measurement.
{"formula": "ErReB4", "space_group": "Pbam", "property": "optical response and colour of a metal", "method": {"name": "r²SCAN", "program": "our DFT code", "known_error": "In our tests on 21 metals, its reflectance near 633 nm missed the measured one by 4 percentage points in the median, but by 19 to 28 in copper, TiN and AuAl₂, and in an earlier test by 38 in VN."}, "notes": ["The spectrum is that of independent particles, without local fields or spin–orbit coupling. The free electrons' damping isn't calculated, but taken as 0.1 eV. The transitions between bands are smeared by 0.1 eV, and their lifetimes, which would smooth peaks and dips, are left out.", "A reflectance is a flat surface's at normal incidence, and the colour is that of its mirror reflection in daylight. They and ε are means over polarisations. The film is free-standing and has that mean ε, and the sunlight is AM1.5G. The sphere is far smaller than the wavelength, and a value for a range is a mean over photon energy.", "The 4f electrons of Er are held in the core, so every transition from or to them is missing.", "The lowest plasmon is taken as the first energy at which ε₁ rises through zero with an ε₂ under 2, or under 5 if that zero is sharp. The strongest peak of energy loss can lie far higher. Over 8 eV ε₁ often grazes zero, so the plasmon can be many eV wide, and another zero could have counted. Its energy hasn't been tested against measurement.", "The remaining notes are on the crystal's structure and ground state.", "Er is calculated as trivalent, with its 4f electrons held in the core, so their moment and levels are left out. Its PAW file is pslibrary's, regenerated with an added f projector that was set by agreement with VASP.", "The ground state's values with spin–orbit coupling are our DFT code's without it, plus the changes that VASP finds in r²SCAN, since our DFT code can't add it with our PAW files that hold 4f electrons in the core."], "structure": {"cell": {"a": 5.931, "b": 11.47, "c": 3.59}, "sites": [["Er", "4g", 0.1266, 0.15, 0], ["Re", "4g", 0.1334, 0.4127, 0], ["B", "4h", 0.0224, 0.6926, 0.5], ["B", "4h", 0.1142, 0.5477, 0.5], ["B", "4h", 0.1362, 0.9688, 0.5], ["B", "4h", 0.2117, 0.8151, 0.5]], "relaxed_in": "r²SCAN", "starting_structure": "a calculated one from the Materials Project"}, "values": {"unscreened_plasma_energy_of_free_electrons_eV": 2.63, "least_unscreened_plasma_energy_over_polarisations_eV": 2.07, "polarisation_of_plasmon_and_onset": "along a", "lowest_plasmon_eV": 22.21, "interband_onset_eV": null, "reflectance_percent": {"450 nm": 42, "550 nm": 44, "633 nm": 45, "650 nm": 45}, "permittivity_at_633_nm": {"ε1": 7.8, "ε2": 16}, "interband_ε2": {"0.5 eV": 55, "0.75 eV": 20, "1 eV": 11, "1.25 eV": 16, "1.5 eV": 17, "2 eV": 15, "3 eV": 13, "5 eV": 11}, "colour_CIELAB": {"L*": 72, "a*": -1, "b*": 2, "C*": 2}, "sunlight_absorbed_by_an_opaque_piece_percent": 53, "daylight_through_a_10_nm_film_percent": 28, "width_of_hyperbolic_range_eV": 0.0, "absorption_of_a_small_sphere_in_water_um2_per_um3": {"400 to 700 nm": 12, "700 to 1350 nm": 5.0}, "mean_interband_ε2_from_800_to_2500_nm": 20}, "ground_state": {"method": "r²SCAN", "program": "our DFT code", "energy_above_hull_meV_per_atom": 0, "magnetic_order_without_4f_moments": "none"}, "notes_on_the_results": {"notes": ["The free electrons' plasma energy is 2.63 eV (3.0 along a, 2.1 along b and 2.8 along c). The plasmon is given for light polarised along a, where the crystal conducts best. That polarisation's ε₁ first rises through zero at 0.96 eV, but with an ε₂ of 12 that is too damped to count as a plasmon. The lowest zero that is sharp, or has little loss, is the plasmon at 22.21 eV.", "Up to 8 eV, the mean ε₂ of the transitions between bands has a local peak of 21 at 1.7 eV. For light polarised along a, the ε₂ of the transitions between bands is already over 1 at 0.3 eV, the lowest energy that is looked at, so no onset is given. A clear window, in which it stays under 1 just above the plasmon, is looked for only where the plasmon lies under 5 eV.", "At 633 nm, depending on the polarisation, it reflects 43% along a, 44% along b and 47% along c, a contrast of 4 points.", "The absorption of a small sphere of it in water has no strong, clear peak between 0.5 and 5 eV, but rises to 36 μm² per μm³ by 5 eV. The sphere's plasmon needs ε₁ near −3.5 and a small ε₂.", "From 6.42 eV to 8 eV, the highest that is looked at, ε₁ is negative for one polarisation and positive for another, and that is the widest of several such stretches. But to count as hyperbolic it has to be larger in size than ε₂ in both, and no such range is 0.05 eV wide. Within that stretch it comes nearest at 7.73 eV, where ε is 2.0 + 7.7i along a, 1.0 + 8.0i along b and −2.0 + 8.0i along c."]}, "run_times": {"this_property": ["Our DFT code, r²SCAN single point with independent-particle optics (24 atoms, 252 k-points, 122 empty bands): 20 min on 16 vCPUs (AMD EPYC)."]}}